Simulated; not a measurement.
{"formula": "Sr4P2Te", "space_group": "Fd-3m", "property": "infrared spectrum", "method": {"name": "r²SCAN+rVV10, from the harmonic vibrations at Γ and the Born charges, with the response to a field in r²SCAN", "program": "dft", "known_error": "In our tests of r²SCAN on 200 measured infrared and Raman lines of 41 crystals, half of the frequencies were within 1.6% and nine in ten within 7%, soft ones worst, but no intensity was compared with a measurement."}, "notes": ["By symmetry, the optical modes are A1g + Eg + 3T2g, seen in Raman spectra alone; 4T1u, seen in infrared spectra alone; and 2A2u + 2Eu + T1g + 2T2u, seen in neither.", "Only a few kinds of bond are examined in naming a mode's motion, so it may also stretch others.", "The lines are at their harmonic, transverse frequencies. Stability away from Γ wasn't calculated. Intensities are areas, averaged over directions and for a mole of the formula as it's written. A relative one has the largest as 100, and is null where symmetry forbids the line. Only the main shares of the kinetic energy are given.", "The values leave out spin–orbit coupling.", "The remaining notes are on the crystal's structure and ground state.", "The gap in r²SCAN+rVV10 is typically 20 to 30% too narrow, by our tests."], "values": {"infrared_active_lines": 4, "strongest_line_cm-1": 221, "its_intensity_km_per_mol": 1884, "total_intensity_km_per_mol": 2083, "highest_polar_longitudinal_frequency_cm-1": 274, "lines": [{"frequency_cm-1": 56, "symmetry": "T1u", "relative_intensity": 3, "raman_active": false, "kinetic_energy": "Sr 50%, Te 44%"}, {"frequency_cm-1": 57, "symmetry": "T2u", "relative_intensity": null, "raman_active": false, "kinetic_energy": "Sr 82%, P 18%"}, {"frequency_cm-1": 61, "symmetry": "T2g", "relative_intensity": null, "raman_active": true, "kinetic_energy": "Te 72%, Sr 28%"}, {"frequency_cm-1": 91, "symmetry": "T1g", "relative_intensity": null, "raman_active": false, "kinetic_energy": "Sr 100%"}, {"frequency_cm-1": 100, "symmetry": "Eg", "relative_intensity": null, "raman_active": true, "kinetic_energy": "Sr 100%"}, {"frequency_cm-1": 112, "symmetry": "Eu", "relative_intensity": null, "raman_active": false, "kinetic_energy": "Sr 95%"}, {"frequency_cm-1": 132, "symmetry": "T2g", "relative_intensity": null, "raman_active": true, "kinetic_energy": "Sr 79%, Te 21%", "motion": "stretches Sr–Te"}, {"frequency_cm-1": 135, "symmetry": "T1u", "relative_intensity": 6, "raman_active": false, "kinetic_energy": "Sr 62%, Te 32%", "motion": "stretches Sr–Te"}, {"frequency_cm-1": 151, "symmetry": "T2g", "relative_intensity": null, "raman_active": true, "kinetic_energy": "Sr 93%", "motion": "stretches Sr–Te"}, {"frequency_cm-1": 153, "symmetry": "A2u", "relative_intensity": null, "raman_active": false, "kinetic_energy": "Sr 97%", "motion": "stretches Sr–Te"}, {"frequency_cm-1": 177, "symmetry": "A1g", "relative_intensity": null, "raman_active": true, "kinetic_energy": "Sr 100%", "motion": "stretches Sr–Te"}, {"frequency_cm-1": 190, "symmetry": "T2u", "relative_intensity": null, "raman_active": false, "kinetic_energy": "P 82%, Sr 18%", "motion": "stretches Sr–P"}, {"frequency_cm-1": 205, "symmetry": "Eu", "relative_intensity": null, "raman_active": false, "kinetic_energy": "P 95%", "motion": "stretches Sr–P"}, {"frequency_cm-1": 221, "symmetry": "T1u", "relative_intensity": 100, "raman_active": false, "kinetic_energy": "P 85%", "motion": "stretches Sr–P"}, {"frequency_cm-1": 247, "symmetry": "T1u", "relative_intensity": 2, "raman_active": false, "kinetic_energy": "P 92%", "motion": "stretches Sr–P"}, {"frequency_cm-1": 278, "symmetry": "A2u", "relative_intensity": null, "raman_active": false, "kinetic_energy": "P 97%", "motion": "stretches Sr–P"}]}, "structure": {"origin_choice": 2, "cell": {"a": 13.007}, "sites": [["Sr", "32e", 0.2322, 0.2322, 0.2322], ["P", "16c", 0, 0, 0], ["Te", "8b", 0.375, 0.375, 0.375]], "relaxed_in": "r²SCAN+rVV10", "starting_structure": "a calculated one from the Alexandria database"}, "ground_state": {"method": "r²SCAN+rVV10", "program": "dft", "energy_above_hull_meV_per_atom": 77, "magnetic_order": "none"}, "notes_on_the_results": {"notes": ["The Born charges, as means over directions and each element's atoms, are 1.93 for Sr, −2.76 for P and −2.22 for Te. A flat surface's strongest phonon polariton, at which the permittivity is −1, lies at 266 cm⁻¹.", "The remaining notes are on the crystal's structure and ground state.", "The crystal's relaxation began in space group I4_1/amd with 14 atoms in the primitive cell, and ended within 0.03 Å of the higher symmetry of space group Fd-3m."]}, "run_times": {"this_property": ["r²SCAN+rVV10 finite-difference Γ-point phonons with their ground state (14 atoms, 3×3×3 k-mesh): 4.7 min on 16 vCPUs (AMD EPYC).", "r²SCAN DFPT permittivity and Born charges with their ground state (14 atoms, 3×3×3 k-mesh, 4×4×4 k-mesh for the field's response in a reduced basis): 2.3 min on 16 vCPUs (AMD EPYC).", "Together these used 1.8 vCPU-hours."]}}